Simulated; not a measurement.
{"formula": "NaVTeO6", "space_group": "P-31c", "property": "refractive index and optical absorption", "method": {"name": "r²SCAN by independent particles, moved to HSE06's gap, without excitons, local fields, phonons or spin–orbit coupling", "program": "dft", "known_error": "In our tests on 54 crystals with direct gaps over 1.2 eV, it missed the refractive index measured below the gap by 3% on average, while Abbe numbers were about a quarter too high, and absorption near the edge was often only half the measured."}, "notes": ["If p, d or f levels of Te form a band edge, spin–orbit coupling mixes them, which can brighten a weak or forbidden transition, though not one that parity forbids.", "The onsets share the error of HSE06's gap. In our tests on 25 oxides of early transition metals to which it gave 2 to 4 eV, HSE06 missed the measured gap, mostly an edge of absorption, by 0.4 eV on average, and was usually too wide.", "The remaining notes are on the crystal's structure and ground state.", "The gap in r²SCAN is typically 20 to 30% too narrow, by our tests."], "structure": {"cell": {"a": 5.077, "c": 10.21}, "sites": [["Na", "2b", 0, 0, 0], ["V", "2c", "1/3", "2/3", 0.25], ["Te", "2d", "2/3", "1/3", 0.25], ["O", "12i", 0.0069, 0.3858, 0.1463]], "relaxed_in": "r²SCAN", "starting_structure": "a calculated one from the Alexandria database"}, "values": {"refractive_index_at_long_wavelengths": 2.12, "electronic_permittivity": 4.49, "refractive_index_at_589_nm": 2.24, "refractive_index_at_589_nm_by_polarisation": {"across c": 2.32, "along c": 2.06}, "birefringence_at_long_wavelengths": 0.225, "birefringence_at_589_nm": 0.264, "abbe_number": 12, "onset_of_direct_absorption_at_1_per_μm_eV": 3.32, "onset_above_band_gap_eV": 0.34, "onset_of_direct_absorption_at_10_per_μm_eV": 3.54, "direct_absorption_at_589_nm_per_μm": 0, "efficiency_of_an_ideal_solar_cell_0.5_μm_thick_by_direct_absorption_percent": 2.1}, "ground_state": {"method": "r²SCAN", "program": "dft", "energy_above_hull_meV_per_atom": 39, "magnetic_order": "none"}, "notes_on_the_results": {"notes": ["Every transition is moved up by 1.10 eV, which makes the least direct gap 3.13 eV, as in HSE06. The band gap in HSE06 is 2.98 eV, and without phonons nothing is absorbed between the two.", "The transition across r²SCAN's least direct gap, at Γ, is forbidden or nearly so: its Kane energy 2|p|²/m is under 0.01 eV. The first transition at that point whose mean Kane energy is 1 eV or more lies 0.86 eV higher.", "The polarisations' onsets lie close together: their spread, from where one reaches 1 per μm to where all do, is 0.02 eV.", "Up to 10 eV, the mean ε₂, smoothed by 0.1 eV, has peaks of 6.9 at 4.2 eV, 4.1 at 5.2 eV, 6.8 at 7.2 eV and 3.7 at 8.3 eV.", "Sunlight (AM1.5G) offers 1.9 mA/cm² above the band gap of 2.98 eV, of which a film 500 nm thick on a mirror, with no reflection at its front, absorbs 0.8 by direct transitions. With only the radiative loss of a perfect absorber with that gap, a film's efficiency would be 2.1%."]}, "run_times": {"this_property": ["HSE06 single point with band energies (18 atoms, 48 k-points, bands at 3 k-points): 18 s on 16 vCPUs (AMD EPYC).", "r²SCAN single point with independent-particle optics (18 atoms, 75 k-points, 135 bands, k·p interpolation between the k-points): 20 s on 4 vCPUs (AMD EPYC).", "r²SCAN single point with independent-particle optics (18 atoms, 75 k-points, 1 k-point for the optics, 36 empty bands): 6 s on 4 vCPUs (AMD EPYC).", "Together these used 6.5 vCPU-minutes."]}}